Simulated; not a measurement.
{"formula": "LiCo2O4", "space_group": "P2/m", "property": "refractive index and optical absorption", "method": {"name": "r²SCAN+U by independent particles, moved to HSE06's gap, without excitons, local fields, phonons or spin–orbit coupling", "program": "dft", "known_error": "We have no test on magnets, and in our tests on 54 other crystals with direct gaps over 1.2 eV, it missed the refractive index measured below the gap by 3% on average."}, "notes": ["In a magnet one shift for all transitions is crude, and those within an ion's own shell, which colour many such crystals, are missing.", "The onsets share the error of HSE06's gap. In our tests on 44 magnetic insulators of 3d metals, HSE06 missed the measured gap, mostly an edge of absorption, by 0.7 eV on average, and was usually too wide.", "The remaining notes are on the crystal's structure and ground state.", "A real form can lie above another if it is made at high pressure or temperature. DFT can also misrank two forms, as r²SCAN puts rutile above anatase, and hcp Co above bcc.", "In our tests on oxides, the gap in r²SCAN with a U missed measured ones by 0.5 eV on average, and was about as often too wide as too narrow.", "r²SCAN+U can choose the wrong magnetic order, or give one to a crystal that really has none."], "values": {"refractive_index_at_long_wavelengths": 2.49, "electronic_permittivity": 6.2, "refractive_index_at_589_nm": 2.72, "refractive_index_at_589_nm_by_polarisation": {"nearly perpendicular to the ab plane": 2.33, "along b": 2.9, "at 4° from a": 2.91}, "birefringence_at_long_wavelengths": 0.453, "birefringence_at_589_nm": 0.581, "abbe_number": null, "onset_of_direct_absorption_at_1_per_μm_eV": 2.51, "onset_above_band_gap_eV": 0.11, "onset_of_direct_absorption_at_10_per_μm_eV": 3.05, "direct_absorption_at_589_nm_per_μm": 0, "efficiency_of_an_ideal_solar_cell_0.5_μm_thick_by_direct_absorption_percent": 11.6}, "structure": {"cell": {"a": 4.829, "b": 2.809, "c": 5.091, "beta": 109.9}, "sites": [["Li", "1a", 0, 0, 0], ["Co", "1f", 0, 0.5, 0.5], ["Co", "1g", 0.5, 0, 0.5], ["O", "2m", 0.2321, 0, 0.7015], ["O", "2n", 0.2515, 0.5, 0.2922]], "relaxed_in": "r²SCAN+U (U = 2.3 eV on Co)", "starting_structure": "a calculated one from the Materials Project"}, "ground_state": {"method": "r²SCAN+U", "program": "dft", "energy_above_hull_meV_per_atom": 49, "magnetic_order": "antiferromagnetic"}, "notes_on_the_results": {"notes": ["Every transition is moved up by 0.99 eV, which makes the least direct gap 2.47 eV, as in HSE06. The band gap in HSE06 is 2.40 eV, and without phonons nothing is absorbed between the two.", "The transition across r²SCAN+U's least direct gap is weak: its Kane energy 2|p|²/m is 0.13 eV, as a mean over polarisations. No transition at that point up to 3.0 eV higher has a mean Kane energy of 1 eV.", "Some polarisation reaches 1 per μm at 2.47 eV, and at 2.94 eV all of them do, a spread of 0.47 eV. The first polarisation lies at 25° from a and the last at 33° from c, 78° apart.", "Up to 9 eV, the mean ε₂, smoothed by 0.1 eV, has peaks of 5.4 at 3.3 eV and 9.8 at 5.1 eV.", "The mean index rises by 0.2964 from 656 to 486 nm, for an Abbe number of 5.8, which doesn't count, since the crystal absorbs at or near those wavelengths.", "Sunlight (AM1.5G) offers 7.5 mA/cm² above the band gap of 2.40 eV, of which a film 500 nm thick on a mirror, with no reflection at its front, absorbs 6.0 by direct transitions. With only the radiative loss of a perfect absorber with that gap, a film's efficiency would be 11.6%.", "The remaining notes are on the crystal's structure and ground state.", "Another structure of this formula, one from the Materials Project in space group I4_1/amd, lies 42 meV per atom below the crystal."]}, "run_times": {"this_property": ["HSE06 single point with band energies (14 atoms, 60 k-points, bands at 3 k-points, spin-polarised): 47 s on 16 vCPUs (AMD EPYC).", "r²SCAN+U single point with independent-particle optics (14 atoms, 320 k-points, 160-point k-mesh for the optics, 115 bands, k·p interpolation between the k-points, spin-polarised): 75 s on 16 vCPUs (AMD EPYC).", "r²SCAN+U single point with independent-particle optics (14 atoms, 320 k-points, 1 k-point for the optics, 38 empty bands, spin-polarised): 80 s on 16 vCPUs (AMD EPYC).", "Together these used 54 vCPU-minutes."]}}